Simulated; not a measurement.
{"formula": "RbLi2PuCl6", "space_group": "R-3", "property": "refractive index and optical absorption", "method": {"name": "r²SCAN+rVV10 by independent particles, moved to HSE06's gap, without excitons, local fields, phonons or spin–orbit coupling", "program": "dft", "known_error": "We have no test on magnets, and in our tests on 54 other crystals with direct gaps over 1.2 eV, it missed the refractive index measured below the gap by 3% on average."}, "notes": ["Spin–orbit coupling, which is left out, splits a partly filled f shell, and may change the gap and this spectrum markedly.", "The onsets share the error of HSE06's gap. We have no test on such magnets, and in our tests on four magnetic dioxides of actinides HSE06 missed the measured gap by 0.3 eV on average.", "Coordinates of k are in the reciprocal axes of the conventional cell.", "The remaining notes are on the crystal's structure and ground state.", "A partly filled 5f shell has several states in r²SCAN, and a calculation can end in one that is up to 0.1 eV per atom above the lowest, with another gap and another ranking of the magnetic orders.", "r²SCAN puts the filled 5f levels of plutonium too high and the empty ones too low, so the real gap may be much wider than r²SCAN's, as it was by 1.5 to 2 eV in our tests of three dioxides.", "With spin–orbit coupling a gap in r²SCAN+rVV10 is usually too narrow, so it needn't be nearer the real one than the gap without.", "r²SCAN+rVV10 can choose the wrong magnetic order, or give one to a crystal that really has none."], "caution": "Some of these results are doubtful; see the notes after them.", "values": {"refractive_index_at_long_wavelengths": 1.58, "electronic_permittivity": 2.48, "refractive_index_at_589_nm": 1.59, "refractive_index_at_589_nm_by_polarisation": {"across c": 1.6, "along c": 1.58}, "birefringence_at_long_wavelengths": 0.023, "birefringence_at_589_nm": 0.025, "abbe_number": 55, "onset_of_direct_absorption_at_1_per_μm_eV": 5.98, "onset_above_band_gap_eV": 2.34, "onset_of_direct_absorption_at_10_per_μm_eV": 6.26, "direct_absorption_at_589_nm_per_μm": 0, "efficiency_of_an_ideal_solar_cell_0.5_μm_thick_by_direct_absorption_percent": 0.0}, "structure": {"cell": {"a": 6.62, "c": 23.275}, "sites": [["Rb", "3a", 0, 0, 0], ["Li", "6c", 0, 0, 0.1714], ["Pu", "3b", 0, 0, 0.5], ["Cl", "18f", -0.0009, 0.348, 0.5618]], "relaxed_in": "r²SCAN+rVV10", "starting_structure": "a calculated one from the Alexandria database"}, "ground_state": {"method": "r²SCAN+rVV10", "program": "dft", "energy_above_hull_meV_per_atom": 60, "magnetic_order": "ferromagnetic", "kind_of_order_is_decided_in_this_method": false}, "notes_on_the_results": {"notes": ["Every transition is moved up by 2.55 eV, which makes the least direct gap 3.68 eV, as in HSE06. The band gap in HSE06 is 3.64 eV, and without phonons nothing is absorbed between the two.", "The transition across r²SCAN+rVV10's least direct gap, at the zone-boundary point k = (0.5, 0, 0.5), is forbidden or nearly so: its Kane energy 2|p|²/m is under 0.01 eV. No transition at that point up to 3.0 eV higher has a mean Kane energy of 1 eV.", "Direct absorption that is under 1 per μm, but can still matter in a thick piece, begins at the least direct gap of 3.68 eV.", "The polarisations' onsets lie close together: their spread, from where one reaches 1 per μm to where all do, is 0.02 eV.", "Up to 11 eV, the mean ε₂, smoothed by 0.1 eV, has 5 peaks, of which the lowest in energy and the most prominent are 0.97 at 6.5 eV, 0.69 at 8.3 eV, 2.2 at 9.3 eV and 2.5 at 10.2 eV.", "The shift exceeds the gap that it corrects, so the strength of the absorption near the edge is uncertain. Where that absorption is strong, the index is uncertain too, even at long wavelengths. In a magnet one shift for all transitions is crude, and those within an ion's own shell, which colour many such crystals, are missing. Its magnetic order, with its orbitals, has less symmetry than the given structure, and so adds to any difference between polarisations. Domains, or warmth, would average that part out. With Pu, spin–orbit coupling could lower the edge by anything from almost nothing to about 1.2 eV, and no value from this spectrum is corrected for that. If p, d or f levels of Pu form a band edge, spin–orbit coupling mixes them, which can brighten a weak or forbidden transition, though not one that parity forbids. r²SCAN+rVV10 misplaces the f levels of Pu, so the transitions from or to them are unreliable.", "The remaining notes are on the crystal's structure and ground state.", "The ground state's moments on plutonium are the spins alone, without the orbital moments that spin–orbit coupling brings. The real moments on plutonium, and their order, may be quite different, or they may vanish.", "The magnetic order is undecided, since the lowest states are too close to rank with confidence.", "A distortion to a lower symmetry strains the crystal by up to 0.5% and shifts atoms by up to 0.01 Å, which is averaged out in the structure that is given."]}, "run_times": {"this_property": ["HSE06 single point with band energies, 2 runs (10 atoms, 32 k-points, bands at 1 k-point, spin-polarised): 5.5 to 6.1 min each on 16 vCPUs (Intel Xeon).", "PBEsol+U single point, with its SCF unconverged (10 atoms, 12 k-points, spin-polarised): 37 s on 4 vCPUs (Intel Xeon).", "PBEsol+U single point, 2 runs (10 atoms, 12 k-points, spin-polarised): 10 to 48 s each on 4 vCPUs (Intel Xeon).", "PBEsol+U search for the lowest filling of the orbitals (10 atoms, 12 k-points, spin-polarised, light settings): 98 s on 4 vCPUs (Intel Xeon).", "r²SCAN+rVV10 single point with independent-particle optics, 2 runs (10 atoms, 144 k-points, spin-polarised): 3.0 min (1 k-point for the optics, 29 empty bands) and 10 min (65 empty bands, k·p interpolation between the k-points) on 16 vCPUs (Intel Xeon).", "Together these used 6.8 vCPU-hours."]}}